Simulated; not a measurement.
{"formula": "BiNi2Te3", "space_group": "P-3m1", "property": "relaxed structure and formation energy", "method": {"name": "r²SCAN+rVV10", "program": "dft", "known_error": "On compounds with a large volume per atom in our tests, it missed measured formation enthalpies by 0.06 eV per atom and volumes by 1.7% on average. Its competing phases and elements may have used any of our builds. Put on one zero, their energies agreed within 0.13 meV per atom in nine of ten, but about one magnetic run in fifty ended in another state."}, "notes": ["A learned potential took the relaxation's first steps, and DFT finished it. No distortion of lower symmetry was looked for, except any that an order of spins or orbitals brings, so the crystal may be unstable against one.", "The hull is built from a list of measured and predicted phases of these elements, in the same method. Most of those were relaxed by a learned potential and then loosely by DFT, which in a few left the potential's cell as it was.", "In our tests the cohesive energies of 22 transition metals missed by 0.4 eV per atom on average, and a compound carries its elements' errors in proportion.", "Without spin–orbit coupling, which lowers free atoms of Tl, Pb, Bi and Po, the cohesive energy is too high.", "The states at the Fermi level are averaged over about 0.1 eV.", "A label such as Ni1 counts that element's sites, in the structure's order."], "structure": {"cell": {"a": 7.719, "c": 5.37}, "sites": [["Bi", "2d", "1/3", "2/3", 0.2796], ["Ni", "1a", 0, 0, 0], ["Ni", "3e", 0.5, 0, 0], ["Te", "6i", 0.1714, 0.8286, 0.7654]], "relaxed_in": "r²SCAN+rVV10", "before_relaxation": {"source": "a calculated one from the Alexandria database", "space_group": "P-3m1", "cell": {"a": 7.789, "c": 5.437}, "sites": [["Bi", "2d", "1/3", "2/3", 0.2835], ["Ni", "1a", 0, 0, 0], ["Ni", "3e", 0.5, 0, 0], ["Te", "6i", 0.1715, 0.8285, 0.7664]]}}, "values": {"formation_energy_eV_per_atom": -0.208, "energy_above_hull_meV_per_atom": 16, "cohesive_energy_eV_per_atom": 3.52, "band_gap_eV": 0.0, "states_at_fermi_level_per_eV_per_atom": 0.58, "unenhanced_sommerfeld_coefficient_mJ_per_K2_per_mol_of_atoms": 1.37, "density_g_per_cm3": 8.5, "volume_Å3_per_atom": 23.09, "magnetic_order": "none", "list_of_orders": [{"order": "parallel spins (0.3 μB on Ni)", "energy_meV_per_magnetic_atom": -4.8}, {"order": "no moments", "energy_meV_per_magnetic_atom": 0}], "formation_energy_with_spin_orbit_eV_per_atom": -0.208, "band_gap_with_spin_orbit_eV": 0.0, "states_at_fermi_level_with_spin_orbit_per_eV_per_atom": 0.51, "dimensions_of_bonding": 3, "is_polar": false, "nearest_neighbours_Å": {"Ni–Te": 2.53, "Bi–Ni": 2.69}, "neighbours": {"Bi": "3 Ni at 2.69 Å and 3 Te at 3.39 Å [3 more Te at 3.51 Å]", "Ni1": "6 Te at 2.61 Å [NiTe₆ octahedron, angles 81 to 99°]", "Ni2": "4 Te at 2.53 Å and 2 Bi at 2.69 Å", "Te": "3 Ni (2 at 2.53 and 1 at 2.61 Å) and 1 Bi at 3.39 Å"}, "shortest_distances_of_other_pairs_Å": {"Ni–Ni": 3.86}, "lowest_mixture_of_other_formulas": [{"formula": "NiTe", "space_group": "R3m", "share_of_atoms": 0.556, "formation_energy_eV_per_atom": -0.208, "structure_is_by_analogy": true}, {"formula": "Bi2Te3", "space_group": "R-3m", "share_of_atoms": 0.278, "formation_energy_eV_per_atom": -0.268, "structure_is_from": "the Materials Project"}, {"formula": "BiNiTe", "space_group": "Pmn2_1", "share_of_atoms": 0.167, "formation_energy_eV_per_atom": -0.177, "structure_is_from": "OQMD"}], "energy_above_that_mixture_meV_per_atom": 11}, "notes_on_the_results": {"notes": ["The values with spin–orbit coupling rest on a further run, with no atom moved. All the others leave it out. The coupling's change in the states at the Fermi level is only rough, above all near a band's edge, since its tetrahedra aren't corrected for the bands' curvature.", "Through its 3 Te, Bi shares edges with 3 Ni, and corners with 3 Ni. Through its 6 Te, Ni1 shares edges with 6 Ni, and corners with 6 Bi. Through its 4 Te, Ni2 shares edges with 2 Bi and 2 Ni, and corners with 4 Ni (Ni–Te–Ni 99°).", "The formation energy is relative to rhombohedral Bi, ferromagnetic fcc Ni and trigonal Te.", "The crystal lies 16 meV per atom above another structure of this formula, one built by analogy with a form of Ni₂Te₃Se, in space group C2/m. That structure has a formation energy of −0.224 eV per atom and 23.4 Å³ per atom, and is listed with 12 atoms in its primitive cell. On its own mesh of k-points, that structure's gap is zero in r²SCAN+rVV10.", "The relaxed crystal is itself among the listed phases, one from Alexandria.", "This is the lowest state found from six collinear starts. The list's distances and energies, per magnetic atom, are from rougher runs with fewer k-points, on the structure relaxed from parallel spins. With the two compared states relaxed and with the full k-points, the lowest of them loses its moments. The atoms that count as magnetic here are 1/4 of the Ni."]}, "run_times": {"relaxation_and_ground_state": ["The learned potential PET-OMat, first guess at the structure, which DFT may not use (12 atoms): 10 s on 4 vCPUs (AMD EPYC).", "r²SCAN+rVV10 single point, 2 runs (12 atoms): 9 s (144 k-points, light settings) and 15 s (36 k-points, spin-polarised) on 4 vCPUs (AMD EPYC).", "r²SCAN+rVV10 single point, 6 runs (spin-polarised, light settings): from 9 s (12 atoms, 144 k-points) to 65 s (24 atoms, 72 k-points) on 16 vCPUs (AMD EPYC), summing to 2.5 min.", "r²SCAN+rVV10 relaxation, 6 runs: from 12 s (12 atoms, 175 k-points, 5 steps) to 3.0 min (24 atoms, 216 k-points, spin-polarised, 4 steps) on 16 vCPUs (AMD EPYC), summing to 6.7 min.", "r²SCAN+rVV10 single point with band energies (12 atoms, 200 k-points, bands at 118 k-points): 15 s on 16 vCPUs (AMD EPYC).", "r²SCAN+rVV10 single point with density of states (12 atoms, 72 k-points, 576-point k-mesh for the density of states): 12 s on 16 vCPUs (AMD EPYC).", "r²SCAN+rVV10+SOC single point with density of states (12 atoms, 72 k-points, 576-point k-mesh for the density of states): 29 s on 16 vCPUs (AMD EPYC).", "Together these used 2.8 vCPU-hours."]}}